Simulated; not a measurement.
{"formula": "La2Zr2O7", "space_group": "Fd-3m", "property": "point defect", "of": {"defect": "Mg on La's site"}, "method": {"name": "HSE06 supercell at one k-point, with the atoms held where r²SCAN left them after a search in PBEsol, and corrected for its size", "program": "VASP 6.6.1, with our DFT code for the band gap and the permittivities, and pydefect 0.10.1 for the correction", "known_error": "Only two deep acceptors' levels were checked, which were 0.06 and 0.13 eV deeper than measured; it binds localised holes less deeply than our study in r²SCAN, by up to 2 eV in the widest gaps."}, "notes": ["The remaining notes are on the crystal's structure and ground state.", "The gap in r²SCAN is typically 20 to 30% too narrow, by our tests."], "caution": "Some of these results are doubtful; see the notes after them.", "values": {"host_band_gap_eV": 5.6, "stable_charges": [2, 1, -1], "transition_levels": [{"charges": "+2/+1", "above_valence_band_eV": 0.61, "below_conduction_band_eV": 5.0}, {"charges": "+1/-1", "above_valence_band_eV": 0.85, "below_conduction_band_eV": 4.75}]}, "structure": {"origin_choice": 2, "cell": {"a": 10.814}, "sites": [["La", "16c", 0, 0, 0], ["Zr", "16d", 0.5, 0.5, 0.5], ["O", "8a", 0.125, 0.125, 0.125], ["O", "48f", 0.4184, 0.125, 0.125]], "relaxed_in": "r²SCAN", "starting_structure": "a measured one from the Crystallography Open Database"}, "ground_state": {"method": "r²SCAN", "program": "our DFT code", "energy_above_hull_meV_per_atom": 0, "magnetic_order": "none"}, "notes_on_the_results": {"notes": ["Charges from +3 to −1 were calculated, in a supercell of 88 atoms whose images lie 10.8 Å apart. There, at one mean-value k-point, away from Γ, VASP relaxed 16 defect structures with PBEsol, and then, with r²SCAN, the best at each charge that the defect held. A relaxation stops, often at its first step in the second functional, once it is predicted to gain under 4 meV more in the first or 8 meV in the second, and that gain is counted. One that runs out of steps may have up to 50 meV left. The size correction (after Kumagai and Oba) uses a static permittivity of 30.", "VASP then ran HSE06 on four of the defect's structures and on the perfect cell, with the atoms held. Those are the states that were stable in r²SCAN or might become so, and the hybrid hasn't tested any other charge. The valence-band top is the perfect cell's highest level, moved by r²SCAN's step from its k-point to the true top, and the gap of 5.6 eV is HSE06's by our DFT code.", "As the Fermi level rises through the gap, the defect's charge goes from +2 to +1, then −1. (+2/+1) lies 0.61 eV above the valence-band top and 5.00 eV below the conduction-band bottom. (+1/−1) lies 0.85 eV above the valence-band top and 4.75 eV below the conduction-band bottom. It takes more than one electron at once (negative U), and there the charge 0 lies 0.21 eV higher.", "Counting from the valence-band top, the study from r²SCAN's energies, in the same gap, has (+2/0) unsettled at 0.72 eV; (0/−1) at 0.82 eV. That study's energy at a charge of 0 isn't plain r²SCAN's, whose self-interaction tends to spread a carrier. The trapped hole's energy is taken from its orbital, as calculated in the same structure without that carrier.", "At a charge of −1, it has 4 O at 2.07 Å, where La had 8 O at 2.34 to 2.64 Å (of which 4 O are now 2.85 to 3.56 Å away), and lies 0.7 Å off the site. At a charge of +1, it has 6 O at 2.02 to 2.49 Å, where La had 8 O at 2.34 to 2.64 Å (of which 2 O are now 3.58 to 3.72 Å away), and lies 0.7 Å off the site, and one O atom has moved 2.1 Å off its site. At a charge of +2, with one unpaired electron and 84% of the atoms' spin on two O, it has 6 O at 1.99 to 2.54 Å, where La had 8 O at 2.34 to 2.64 Å (of which 2 O are now 3.10 to 3.37 Å away), and lies 0.8 Å off the site, and one O atom has moved 1.5 Å towards the defect's site.", "At a charge of +2, HSE06 leaves a force of 1.9 eV/Å, net of any in the perfect cell, on an atom, so that state might gain up to some tenths of an eV by relaxing. With self-interaction taken out, the study in r²SCAN traps a hole 0.82 eV from the valence-band top, at a charge of 0. Methods can differ by half an eV or more on such a carrier, even on one structure.", "Places off the site weren't searched at a charge of −1, and so small an ion may lie lower at one. This Mg has no valence electron left to give once the defect's charge is −1, so at +1 the further holes are on the host's atoms, some of which may have formed a new bond. Only the nearest neighbours are listed, so longer bonds may be left out.", "HSE06 often makes so wide a gap too narrow, by a few tenths of an eV or, in the widest, by over 2 eV, so levels may lie further from one edge or both than is given, and one just inside the true gap may be missed.", "The remaining notes are on the crystal's structure and ground state.", "Learned potentials relaxed some other structures of this formula and put them higher, and DFT didn't calculate them, so one may still be lower."]}, "run_times": {"this_property": ["Our DFT code, r²SCAN single point (22 atoms, 3×3×3 k-mesh): 5 s on 4 vCPUs (AMD EPYC).", "Our DFT code, HSE06 single point (22 atoms, 16 k-points): 23 s on 16 vCPUs (AMD EPYC).", "Our DFT code, r²SCAN single point with band energies (22 atoms, 4×4×4 k-mesh, bands at 4 k-points): 12 s on 4 vCPUs (AMD EPYC).", "Our DFT code, r²SCAN DFPT Γ-point phonons, permittivity and Born charges with their ground state (22 atoms, 3×3×3 k-mesh, further k-points of its own for the field's response): 35 s on 16 vCPUs (AMD EPYC).", "pydefect, finite-size charge corrections, 25 runs: 2 to 6 s each on 4 vCPUs, summing to 70 s.", "Its runs, timed or not, include those on the perfect crystal, and the semilocal search for the defect's structures."]}}